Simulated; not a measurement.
{"formula": "In3HfF7", "space_group": "Cm", "property": "Seebeck coefficient against doping and temperature", "of": {"carriers": "electrons"}, "method": {"name": "Boltzmann equation at a constant relaxation time, on r²SCAN's bands with spin–orbit coupling", "program": "The DFT code and BoltzTraP2 26.3.1", "known_error": "In our only tests with gaps over 1 eV in r²SCAN, on three oxides and TiCoSb, whose gaps reach 2.2 eV, it fell short of all 14 measured coefficients, typically by a third."}, "notes": ["BoltzTraP2 interpolated the bands from 493 k-points that symmetry leaves distinct, and misses further points near the edges by about 1 meV.", "Each mass is that of one parabolic band with as many electrons and the same conductivity or Seebeck coefficient.", "The values without an axis are for grains of all orientations side by side. In so low a symmetry the axes are the conductivity's principal ones, which are found anew at each doping and temperature.", "While one sign of carrier conducts, the coefficient depends on how the relaxation time changes with energy, and not on its length. The second set of values has scattering in proportion to the density of states, which in doped crystals missed measurements by more, nearly always falling short, and sometimes had the wrong sign.", "The highest power factor is sought among the dopings of 10¹⁷ to 10²¹ per cm³ that give the coefficient the carriers' own sign, and leave the Fermi level within 0.5 eV of the gap.", "Doping only moves the Fermi level in the static crystal's bands, which is crude at 10²¹ per cm³. Phonon drag and polarons are left out, and whether the crystal can be so doped or so heated isn't calculated.", "The remaining notes are on the crystal's structure and ground state.", "The gap of a halide in r²SCAN is typically 25 to 35% too narrow, by our tests."], "caution": "The crystal's structure or ground state is in some doubt; see the notes after the results.", "structure": {"cell": {"a": 8.403, "b": 8.125, "c": 7.126, "beta": 115.85}, "sites": [["In", "2a", 0, 0, 0], ["In", "4b", 0.0186, 0.2328, 0.5339], ["Hf", "2a", 0.5447, 0, 0.1023], ["F", "2a", 0.018, 0, 0.3307], ["F", "2a", 0.4137, 0, 0.2831], ["F", "2a", 0.6963, 0, 0.9519], ["F", "4b", 0.197, 0.3234, 0.3047], ["F", "4b", 0.3905, 0.1781, 0.9299]], "relaxed_in": "r²SCAN", "starting_structure": "a calculated one from the Alexandria database"}, "values": {"net_doping_per_cm3": [1e+18, 1e+19, 1e+20, 1e+21], "seebeck_coefficient_microvolt_per_K": {"300 K": [-530, -332, -144, -33], "600 K": [-607, -410, -216, -68], "900 K": [-657, -459, -264, -101]}, "seebeck_coefficient_with_scattering_by_density_of_states_microvolt_per_K": {"300 K": [-494, -299, -120, -8], "600 K": [-570, -373, -179, -29], "900 K": [-612, -414, -218, -53]}, "seebeck_coefficient_by_axis_microvolt_per_K": {"best conducting": {"300 K": [-528, -330, -141, -32], "600 K": [-603, -405, -212, -68], "900 K": [-653, -455, -260, -102]}, "second": {"300 K": [-530, -333, -146, -42], "600 K": [-613, -415, -223, -79], "900 K": [-668, -470, -275, -112]}, "third": {"300 K": [-538, -341, -155, -9], "600 K": [-612, -414, -217, -32], "900 K": [-645, -447, -248, -57]}}, "conductivity_over_relaxation_time_1e18_per_ohm_m_s": {"300 K": [0.03, 0.3, 3.0, 24], "600 K": [0.029, 0.29, 2.8, 24], "900 K": [0.027, 0.27, 2.7, 23]}, "conductivity_over_relaxation_time_by_axis_1e18_per_ohm_m_s": {"best conducting": {"300 K": [0.052, 0.52, 5.1, 38], "600 K": [0.048, 0.48, 4.7, 37], "900 K": [0.044, 0.44, 4.3, 36]}, "second": {"300 K": [0.028, 0.28, 2.8, 26], "600 K": [0.027, 0.27, 2.7, 26], "900 K": [0.026, 0.26, 2.6, 25]}, "third": {"300 K": [0.011, 0.11, 1.1, 8.8], "600 K": [0.011, 0.11, 1.1, 7.9], "900 K": [0.01, 0.1, 1.0, 7.0]}}, "fermi_level_above_the_conduction_band_bottom_eV": {"300 K": [-0.1, -0.03, 0.05, 0.27], "600 K": [-0.24, -0.12, 0.01, 0.26], "900 K": [-0.41, -0.23, -0.04, 0.25]}, "conductivity_mass_in_electron_masses": {"300 K": [0.93, 0.93, 0.94, 1.2], "600 K": [0.97, 0.98, 0.99, 1.2], "900 K": [1.0, 1.0, 1.1, 1.2]}, "seebeck_mass_in_electron_masses": {"300 K": [1.3, 1.3, 1.2, 1.1], "600 K": [1.2, 1.2, 1.2, 1.2], "900 K": [1.2, 1.2, 1.2, 1.2]}, "highest_power_factor_over_relaxation_time_1e10_W_per_m_K2_s": {"300 K": 6.2, "600 K": 15, "900 K": 25}, "doping_at_that_power_factor_per_cm3": {"300 K": 9e+19, "600 K": 2e+20, "900 K": 5e+20}, "seebeck_coefficient_at_that_power_factor_microvolt_per_K": {"300 K": -156, "600 K": -153, "900 K": -146}, "gap_of_these_bands_eV": 2.64}, "ground_state": {"method": "r²SCAN", "program": "dft", "energy_above_hull_meV_per_atom": 56, "magnetic_order": "none"}, "notes_on_the_results": {"notes": ["The bands have a gap of 2.64 eV, against a gap of 2.66 eV without spin–orbit coupling.", "Within 0.3 eV of their bottom, the conduction bands have minima at a point near k = (0.94, 0, −0.35) (2 valleys, in one spin–orbit branch) and at the zone-boundary point k = (1, 0, −0.5) (one valley, in one spin–orbit branch, 0.01 eV higher). Here k is in the reciprocal axes of the conventional cell. Valleys with a barrier of under 15 meV between them count as one. Where the coupling parts the spins, a valley that is named for a point may lie beside it.", "The remaining notes are on the crystal's structure and ground state.", "The crystal's relaxation moved far from the starting structure."]}, "run_times": {"this_property": ["r²SCAN+SOC single point with band energies, 3 runs (11 atoms, 45 k-points): from 19 s (bands at 54 k-points) to 98 s (bands at 219 k-points) on 16 vCPUs, summing to 3.4 min.", "BoltzTraP2, band interpolation and Boltzmann transport (11 atoms, 8 bands, 493 irreducible k-points): 6 s on 4 vCPUs (Intel Xeon).", "BoltzTraP2, band interpolation and search for valleys (11 atoms, 8 bands, 493 irreducible k-points): 4 s on 4 vCPUs (Intel Xeon).", "Together these used 55 vCPU-minutes."]}}